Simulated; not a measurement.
{"formula": "CsLiHgTe2", "space_group": "I-4m2", "property": "point defect", "of": {"defect": "Cs vacancy"}, "method": {"name": "HSE06 supercell at one k-point, with the atoms held where r²SCAN+rVV10 left them after a search in PBEsol, and corrected for its size", "program": "VASP 6.6.1, with our DFT code for the band gap and the permittivities, and pydefect 0.10.1 for the correction"}, "notes": ["Charges from +1 to −1 were calculated, in a supercell of 50 atoms whose images lie 10.7 Å apart. There, at one mean-value k-point, away from Γ, VASP relaxed five defect structures with PBEsol, and then, with r²SCAN+rVV10, the best at each charge that the defect held. A relaxation stops, often at its first step in the second functional, once it is predicted to gain under 4 meV more in the first or 8 meV in the second, and that gain is counted. One that runs out of steps may have up to 50 meV left. The size correction (after Kumagai and Oba) uses a static permittivity of 10.1 to 13.8 by axis.", "A shallow level's depth isn't the hybrid's own, since the model takes its mass and permittivity from the study in r²SCAN.", "The remaining notes are on the crystal's structure and ground state.", "Without spin–orbit coupling, a narrow gap in r²SCAN+rVV10 of a compound of Sb, Te, Hg or Tl can be too wide as well as too narrow.", "With spin–orbit coupling a gap in r²SCAN+rVV10 is usually too narrow, so it needn't be nearer the real one than the gap without."], "caution": "Some of these results are doubtful; see the notes after them.", "structure": {"cell": {"a": 4.621, "c": 15.528}, "sites": [["Cs", "2a", 0, 0, 0], ["Li", "2c", 0, 0.5, 0.25], ["Hg", "2d", 0, 0.5, 0.75], ["Te", "4e", 0, 0, 0.3593]], "relaxed_in": "r²SCAN+rVV10", "starting_structure": "a guess, made by putting other elements into another crystal's structure, and relaxing or resizing it with learned potentials"}, "values": {"host_band_gap_eV": 1.5, "stable_charges": [0, -1], "transition_levels": [{"charges": "0/-1", "above_valence_band_eV": 0.04, "below_conduction_band_eV": 1.46, "kind": "shallow acceptor"}]}, "ground_state": {"method": "r²SCAN+rVV10", "program": "our DFT code", "energy_above_hull_meV_per_atom": 0, "magnetic_order": "none"}, "notes_on_the_results": {"notes": ["VASP then ran HSE06 on two of the defect's structures and on the perfect cell, with the atoms held. Those are the states that were stable in r²SCAN or might become so, and the hybrid hasn't tested any other charge. The valence-band top is the perfect cell's highest level, moved by r²SCAN's step from its k-point to the true top, and the gap of 1.5 eV is HSE06's by our DFT code. These values leave out spin–orbit coupling, which narrows the ground state's gap by 0.22 eV.", "As the Fermi level rises through the gap, the defect's charge goes from 0 to −1. (0/−1) is shallow: no deeper state of its hole was found, and a hydrogen-like model with a calculated band mass of 0.48 free-electron masses binds it by roughly 0.042 eV. No positive state was found to be stable in the gap.", "Counting from the valence-band top, the study from r²SCAN+rVV10's energies, in the same gap, has (0/−1) shallow, about 0.042 eV from the valence-band top by a hydrogen-like model.", "At a charge of −1, its 8 nearest Te (at first 3.93 Å away) move by under 0.05 Å on average, its 4 nearest Li (at first 4.52 Å away) move by under 0.05 Å on average, its 4 nearest Hg (at first 4.52 Å away) move by under 0.05 Å on average, and its 4 nearest Cs (at first 4.62 Å away) move about 0.15 Å inwards.", "In HSE06 some of the charge is in a band at a charge of 0, so that state is left out.", "These further numbers aren't settled. A state at a charge of 0 isn't counted, since some of the charge is in a band. If it is counted, then by HSE06's own states, at 0 and −1, (0/−1) lies 0.10 eV above the valence-band top. The energy of so spread a hole depends on the cell. At its one k-point, the perfect crystal's highest filled level lies 0.15 eV below the valence-band top, and the hole gains up to 0.08 eV by exchange with itself.", "The remaining notes are on the crystal's structure and ground state.", "Learned potentials relaxed some other structures of this formula and put them higher, and DFT didn't calculate them, so one may still be lower."], "on_the_method": {"known_error": "This sort of defect wasn't checked systematically, but donors' levels deeper than 0.1 eV were 0.3 eV from measured ones on average, and anion vacancies' 0.5 eV."}}, "run_times": {"this_property": ["Our DFT code, r²SCAN single point, 2 runs (5 atoms): 5 s (75 k-points) and 7 s (243 k-points) on 4 vCPUs (Intel Xeon).", "Our DFT code, r²SCAN single point with band energies, 3 runs (5 atoms): from 9 s (75 k-points, bands at 3 k-points) to 16 s (75 k-points, bands at 54 k-points) on 4 vCPUs (Intel Xeon), summing to 36 s.", "Our DFT code, HSE06 single point (5 atoms, 147 k-points): 51 s on 16 vCPUs (Intel Xeon).", "Our DFT code, r²SCAN DFPT Γ-point phonons, permittivity and Born charges with their ground state (5 atoms, 147 k-points, 588-point k-mesh for the density and further k-points of its own for the field's response): 61 s on 16 vCPUs (Intel Xeon).", "pydefect, finite-size charge corrections, 8 runs: 2 to 3 s each on 4 vCPUs (AMD EPYC), summing to 21 s.", "Its runs, timed or not, include those on the perfect crystal, and the semilocal search for the defect's structures."]}}